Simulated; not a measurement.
{"formula": "CaMg3Zn8", "space_group": "R3m", "property": "orbital make-up of the electronic states", "method": {"name": "r²SCAN, with Löwdin's projections of the states", "program": "our DFT code", "known_error": "In our tests on 61 crystals, our DFT code and VASP agreed within 0.05 eV on a centre and 1 point on a share nine times in ten, but another choice of orbitals often changes a share by 10 to 60% of itself, and typically moves a centre by 0.1 eV, or by 0.3 for an early metal's d and 0.7 for a metal's p."}, "notes": ["Our DFT code projects the states on free atoms' orbitals, made orthogonal by Löwdin's method, and our own script averages over energy, so counts and shares are approximate.", "A shell's centre is the mean energy of the middle 80% of its filled states, over all its element's atoms, and its marks are the means around their 10% and 90% points. Its count includes its share of the bonds, so a formally empty shell has one too.", "In our tests against measurement (in arXiv:1505.05245 and arXiv:2007.11150), r²SCAN put the d states of Zn and Cd 1.6 to 3.2 eV too high.", "Energies are from the Fermi level, and states are counted down to −17 eV. A shell may have gaps between its marks, so its centre is a mean and needn't be a level. Weight in a distant band can pull a mark far out, and the centre too.", "Densities of states are of both spins, and are converged to about 5%, except beside narrow peaks and in dips. Those at the Fermi level are averaged over about 0.1 eV, so beside a steep edge they take in its tail.", "The empty d shell of Ca is projected on for the shares, and not for the counts.", "The d shell of Ca is wide enough to take in part of the neighbours' states, so its weight at the Fermi level can be too high."], "caution": "Some of these results are doubtful; see the notes after them.", "values": {"filled_shells": {"Zn 3d": {"electrons_per_atom": 10.0, "centre_eV": -7.83, "lower_mark_eV": -8.4, "upper_mark_eV": -7.4}}, "states_at_the_fermi_level_per_eV_per_atom": 0.25, "mean_states_per_eV_per_atom_in_ranges_from_the_fermi_level": {"−1.5 to 0 eV": 0.3, "−0.3 to 0 eV": 0.25, "0 to 0.3 eV": 0.29, "0 to 1.5 eV": 0.32}, "shares_at_the_fermi_level_percent": {"Ca 3d": 18, "Zn 3d": 2, "the rest": 81}, "states_at_the_fermi_level_per_eV_per_atom_of_its_element": {"Ca 3d": 0.53, "Zn 3d": 0.007}}, "structure": {"cell": {"a": 5.231, "c": 25.759}, "sites": [["Ca", "3a", 0, 0, 0], ["Mg", "3a", 0, 0, 0.1257], ["Mg", "3a", 0, 0, 0.4986], ["Mg", "3a", 0, 0, 0.6215], ["Zn", "3a", 0, 0, 0.3121], ["Zn", "3a", 0, 0, 0.8123], ["Zn", "9b", 0.1654, 0.8346, 0.3978], ["Zn", "9b", 0.1674, 0.8326, 0.8935]], "relaxed_in": "r²SCAN", "starting_structure": "a calculated one from the Alexandria database"}, "ground_state": {"method": "r²SCAN", "program": "our DFT code", "energy_above_hull_meV_per_atom": 30, "magnetic_order": "none"}, "notes_on_the_results": {"notes": ["Within 1.5 eV of the Fermi level the density of states, per eV and atom and averaged over about 0.1 eV, is highest (0.39) at −1.40 eV. Within 1.5 eV of the Fermi level it is lowest (0.19) at −1.10 eV.", "The rest of the states lies in shells that aren't named, such as most elements' outer s, or in no orbital, as between the atoms. At the Fermi level it is so large that the named shells are a poor description. Most metals' empty p shells aren't projected on, so their neighbours' counts and shares take in part of that weight.", "The remaining notes are on the crystal's structure and ground state.", "Another structure of this formula, one from Alexandria in space group P3m1, lies 9 meV per atom below the crystal."]}, "run_times": {"this_property": ["Our DFT code, r²SCAN single point with density of states, 2 runs (12 atoms, 8×8×8 k-mesh, 15×15×15 k-mesh for the density of states): 50 to 52 s each on 16 vCPUs (AMD EPYC).", "Of these, the runs added for the analysis of the shells (methods run: r²SCAN) used 14 vCPU-minutes.", "Of these, the runs added for the analysis of the Fermi level (methods run: r²SCAN) used 13 vCPU-minutes.", "A calculation may also rest on runs that weren't added for it."]}}